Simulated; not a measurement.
{"formula": "AgGa5Al2", "space_group": "P1", "property": "orbital make-up of the electronic states", "method": {"name": "r²SCAN, with Löwdin's projections of the states", "program": "our DFT code", "known_error": "In our tests on 61 crystals, our DFT code and VASP agreed within 0.05 eV on a centre and 1 point on a share nine times in ten, but another choice of orbitals often changes a share by 10 to 60% of itself, and typically moves a centre by 0.1 eV, or by 0.3 for an early metal's d and 0.7 for a metal's p."}, "notes": ["Our DFT code projects the states on free atoms' orbitals, made orthogonal by Löwdin's method, and our own script averages over energy, so counts and shares are approximate.", "A shell's centre is the mean energy of the middle 80% of its filled states, over all its element's atoms, and its marks are the means around their 10% and 90% points. Its count includes its share of the bonds, so a formally empty shell has one too.", "Energies are from the Fermi level, and states are counted down to −12 eV, or −17 for Ga 4s, Ga 4p and Al 3p. A shell may have gaps between its marks, so its centre is a mean and needn't be a level. Weight in a distant band can pull a mark far out, and the centre too.", "Densities of states are of both spins, and are converged to about 5%, except beside narrow peaks and in dips. Those at the Fermi level are averaged over about 0.1 eV, so beside a steep edge they take in its tail.", "The rest of the states lies in shells that aren't named, such as most elements' outer s, or in no orbital, as between the atoms. Most metals' empty p shells aren't projected on, so their neighbours' counts and shares take in part of that weight."], "values": {"filled_shells": {"Ag 4d": {"electrons_per_atom": 9.7, "centre_eV": -5.57, "lower_mark_eV": -6.5, "upper_mark_eV": -4.2}, "Ga 4s": {"electrons_per_atom": 1.2, "centre_eV": -5.87, "lower_mark_eV": -10.1, "upper_mark_eV": -1.3}, "Ga 4p": {"electrons_per_atom": 2.0, "centre_eV": -4.06, "lower_mark_eV": -8.9, "upper_mark_eV": -0.8}, "Al 3p": {"electrons_per_atom": 1.9, "centre_eV": -4.46, "lower_mark_eV": -9.3, "upper_mark_eV": -0.9}}, "states_at_the_fermi_level_per_eV_per_atom": 0.33, "mean_states_per_eV_per_atom_in_ranges_from_the_fermi_level": {"−1.5 to 0 eV": 0.33, "−0.3 to 0 eV": 0.32, "0 to 0.3 eV": 0.32, "0 to 1.5 eV": 0.34}, "shares_at_the_fermi_level_percent": {"Ga 4p": 49, "Ga 4s": 20, "Al 3p": 16, "Ag 4d": 3, "the rest": 12}, "states_at_the_fermi_level_per_eV_per_atom_of_its_element": {"Ag 4d": 0.071, "Ga 4s": 0.1, "Ga 4p": 0.26, "Al 3p": 0.21}}, "structure": {"cell": {"a": 5.383, "b": 5.271, "c": 5.617, "alpha": 74.92, "beta": 74.41, "gamma": 69.62}, "sites": [["Ag", "1a", 0, 0, 0], ["Ga", "1a", -0.0112, 0.9806, 0.5049], ["Ga", "1a", 0.4637, 0.991, 0.6297], ["Ga", "1a", 0.4782, 0.9708, 0.1325], ["Ga", "1a", 0.4735, 0.4945, 1.0027], ["Ga", "1a", 0.9465, 0.4812, 0.1441], ["Al", "1a", 0.4692, 0.515, 0.5013], ["Al", "1a", 0.9511, 0.4663, 0.6409]], "relaxed_in": "r²SCAN", "starting_structure": "a calculated one from the Alexandria database"}, "ground_state": {"method": "r²SCAN", "program": "our DFT code", "energy_above_hull_meV_per_atom": 98, "magnetic_order": "none"}, "notes_on_the_results": {"notes": ["Within 1.5 eV of the Fermi level the density of states, per eV and atom and averaged over about 0.1 eV, is highest (0.41) at +1.40 eV. Within 1.5 eV of the Fermi level it is lowest (0.31) at −0.35 eV."]}, "run_times": {"this_property": ["Our DFT code, r²SCAN single point with density of states (8 atoms, 392 k-points, 2,366-point k-mesh for the density of states): 80 s on 16 vCPUs (AMD EPYC)."]}}